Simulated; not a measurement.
{"formula": "KCaCrF6", "space_group": "P-31c", "property": "magnetic ground state among collinear orders", "method": {"name": "r²SCAN+U (U = 1 eV on Cr)", "program": "dft", "known_error": "On oxides and halides with a U in our tests, it told rightly whether a magnet has a net moment or is an antiferromagnet in 158 of 184, missed measured ordered moments by 0.3 μB on average, and gave an order to 10 of 11 that really have none. Its competing phases and elements may have used any of our builds. Put on one zero, their energies agreed within 0.13 meV per atom in nine of ten, but about one magnetic run in fifty ended in another state."}, "notes": ["The moments are spins alone, and a site's is that within a sphere whose radius is about 0.4 of its atom's shortest bond.", "In our tests on five chlorides and bromides, the gap in r²SCAN with a U was up to 1.5 eV too narrow. We have tested no fluoride, whose gap may be several eV too narrow."], "caution": "Some of these results are doubtful; see the notes after them.", "structure": {"cell": {"a": 5.657, "c": 10.753}, "sites": [["K", "2b", 0, 0, 0], ["Ca", "2c", "1/3", "2/3", 0.25], ["Cr", "2d", "2/3", "1/3", 0.25], ["F", "12i", 0.0443, 0.3929, 0.6503]], "relaxed_in": "r²SCAN+U (U = 1 eV on Cr)", "starting_structure": "a calculated one from the Alexandria database"}, "values": {"magnetic_order": "ferromagnetic", "kind_of_order_is_decided_in_this_method": false, "net_moment_μB_per_formula_unit": 3.0, "magnetisation_T": 0.23, "site_moments_μB": {"Cr": 2.41}, "list_of_orders": [{"order": "parallel spins", "energy_meV_per_magnetic_atom": 0}, {"order": "spins opposed in none of the Cr–Cr pairs at 5.66 Å and half at 6.29 Å", "energy_meV_per_magnetic_atom": 0.0}, {"order": "spins opposed in none of the Cr–Cr pairs at 5.66 Å and all at 6.29 Å", "energy_meV_per_magnetic_atom": 0.0}, {"order": "spins opposed in 2/3 of the Cr–Cr pairs at 5.66 Å and 1/3 at 6.29 Å", "energy_meV_per_magnetic_atom": 0.1}]}, "ground_state": {"method": "r²SCAN+U", "program": "dft", "energy_above_hull_meV_per_atom": 37}, "notes_on_the_results": {"notes": ["By their coarse meshes of k-points, the list's energies can be several meV off.", "The lowest orders that were compared lie within 1 meV per magnetic atom of each other, so in this method the crystal would order only below about 10 K, if at all, unless other pairs of spins couple more strongly.", "The magnetic order is undecided, since the lowest states are too close to rank with confidence. One of them has opposed spins and no net moment, and the values are for another.", "This is the lowest state found from seven collinear starts. The list's distances and energies, per Cr, are from rougher runs with fewer k-points, on the structure relaxed from parallel spins. The list leaves out further states, from +0.1 up."]}}